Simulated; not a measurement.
{"formula": "Mg2GeO4", "space_group": "Fd-3m", "property": "core-level shift in X-ray photoemission", "of": {"line": "Ge 3d", "reference": "germanium, in space group 227"}, "method": {"name": "r²SCAN without spin–orbit coupling, with a core electron taken out of one atom in a supercell of 112 atoms, and the valence electrons relaxed (ΔSCF). Our own script subtracts the reference crystal's result", "program": "VASP 6.6.1, with our DFT code and pydefect 0.10.1 for a charged supercell's images", "known_error": "In our tests on 16 lines of oxides with a gap, 11 shifts were 0.4 to 1.5 eV above the measured ones, by 1.1 on average, and the others, which were Ti's and those of the narrow-gap Bi₂O₂Se, were up to 0.8 below them."}, "notes": ["The hole leaves the supercell charged. The screening part includes a correction of +0.63 eV for its periodic images, with the electrons' permittivity of 3.2 that our DFT code gives in r²SCAN.", "Where Ge is bonded to oxygen or fluorine, as here, its line is less sure than usual. In our tests on oxides, a second code's shifts differed from VASP's by 0.3 to 0.5 eV.", "Counted from the valence band's top, as the known error's measurements of such crystals are too, a shift tells as much of that top as of the atom's charge. Counted from the Fermi level, as most spectra are, the line would lie higher by up to that top's real distance from the conduction band. The top is r²SCAN's, whose error differs between kinds of state, so a small shift between two crystals with unlike tops may be the functional's.", "The reference is counted from its valence band's top, so the shift is higher than it would be from its Fermi level, by up to its gap. The reference's hole is corrected for its periodic images, and that is subtracted with it.", "A positive shift is a higher binding energy than the reference's. The initial-state part is from the level's depth in the ground state, and the screening part is positive where the hole is screened less well than in the reference. Satellites, vibrations and surfaces are left out.", "The level's depth is from the crystal's own cell, and the screening part from two runs of the supercell with the same settings, with the hole and without. There the hole's atom is a species of its own, and the others may have softer PAW files.", "The reference was calculated at its measured structure.", "The remaining notes are on the crystal's structure and ground state.", "The measured crystal that matches it was made under high pressure, and may be only metastable at normal pressure.", "The gap in r²SCAN is typically 20 to 30% too narrow, by our tests."], "caution": "The crystal's structure or ground state is in some doubt; see the notes after the results.", "values": {"binding_energy_from_the_valence_band_top_eV": 28.81, "binding_energy_shift_eV": -0.55, "initial_state_part_eV": -1.97, "screening_part_eV": 1.42, "counted_from": "the valence band's top", "reference_counted_from": "the valence band's top"}, "structure": {"origin_choice": 2, "cell": {"a": 8.248}, "sites": [["Mg", "16c", 0, 0, 0], ["Ge", "8b", 0.375, 0.375, 0.375], ["O", "32e", 0.2502, 0.2502, 0.2502]], "relaxed_in": "r²SCAN", "starting_structure": "a measured one from the Crystallography Open Database"}, "ground_state": {"method": "r²SCAN", "program": "our DFT code", "energy_above_hull_meV_per_atom": 0, "magnetic_order": "none"}, "notes_on_the_results": {"notes": ["The remaining notes are on the crystal's structure and ground state.", "Learned potentials relaxed some other structures of this formula and put them higher, and DFT didn't calculate them, so one may still be lower."]}, "run_times": {"this_property": ["Our DFT code, r²SCAN DFPT permittivity and Born charges with their ground state, 2 runs: 34 s (2 atoms, 9×9×9 k-mesh, 12×12×12 non-uniform k-mesh for the field's response in a reduced basis) and 2.2 min (14 atoms, 4×4×4 k-mesh, 4×4×4 k-mesh for the field's response in a reduced basis) on 4 vCPUs (Intel Xeon).", "pydefect, image-charge correction, 2 runs: 2 s each on 4 vCPUs (AMD EPYC).", "Its runs, timed or not, include those on its reference."]}}